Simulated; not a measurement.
{"formula": "GaO", "space_group": "P4_12_12", "property": "lattice thermal conductivity", "of": {"temperature_K": 600}, "method": {"name": "the phonons' Boltzmann equation with three-phonon, four-phonon and isotope scattering, and wave-like tunnelling between branches, on forces from r²SCAN", "program": "The DFT code, phono3py 4.13 and FourPhonon 1.3, with our own scripts for the force constants", "known_error": "In our test of r²SCAN near 300 K on 44 crystals that are bonded in three dimensions, it lay typically 13% above single crystals' measured values and 50% above polycrystals', and one in ten was off by a factor of 2."}, "notes": ["The conductivity is a mean over directions, for the perfect lattice as it is at 0 K, whether or not that survives to this temperature.", "The force constants were fitted to the forces in 86 randomly displaced supercells, with Born charges found by perturbation theory with r²SCAN.", "The strongest bonds set the cubic forces' share, which says little of a loosely held atom.", "The carriers' medians are weighted by the heat that each mode carries, and that of the free path needn't be the product of the other two. These medians follow whichever modes still carry the heat, so more scattering can raise them.", "Branches are counted from the lowest at each wavevector.", "The phonons' mesh has 405 wavevectors, and a listed mode's share of the heat is that of all its equivalent wavevectors together. The modes nearest Γ also stand for the longer waves that the mesh misses, so their shares, and those of the lowest frequencies, depend on the mesh. The four-phonon rates are sampled at random, so the lifetime and share of a mode that is scattered mostly that way can be far off.", "Tunnelling between branches is in the conductivity, and is left out of the shares of the heat and of the medians.", "The grains' walls are taken to scatter every phonon. The values by axis within one grain have the bulk crystal's tunnelling.", "Wavevectors q are in the reciprocal axes of the conventional cell.", "The remaining notes are on the crystal's structure and ground state.", "The crystal lies 61 meV per atom above another structure of this formula, one from our own calculations in space group Pbca.", "The gap in r²SCAN is typically 20 to 30% too narrow, by our tests."], "structure": {"cell": {"a": 5.351, "c": 8.961}, "sites": [["Ga", "8b", 0.0532, 0.1641, 0.1523], ["O", "8b", 0.0587, 0.7375, 0.4604]], "relaxed_in": "r²SCAN", "starting_structure": "a calculated one from the Alexandria database"}, "values": {"conductivity_W_per_m_K": 4.2, "conductivity_by_axis_W_per_m_K": {"a": 3.7, "b": 3.7, "c": 5.1}, "isotopically_pure_conductivity_W_per_m_K": 4.2, "conductivity_in_100_nm_grains_W_per_m_K": 2.9, "conductivity_by_axis_within_one_100_nm_grain_W_per_m_K": {"a": 2.5, "b": 2.5, "c": 3.7}, "frequency_below_which_heat_is_carried_in_100_nm_grains_cm-1": {"50%": 64, "90%": 219}, "percent_of_heat_by_the_lowest_three_branches_in_100_nm_grains": 61, "lattice_thermal_diffusivity_mm2_per_s": 1.8, "isochoric_heat_capacity_MJ_per_m3_K": 2.4, "heat_carriers": {"median_free_path_nm": 37, "median_speed_km_per_s": 2.8, "median_lifetime_ps": 11, "percent_of_heat_capacity_that_carries_half_the_heat": 0.65}, "frequency_below_which_heat_is_carried_cm-1": {"50%": 50, "90%": 172}, "percent_of_heat_by_frequency_cm-1": {"0 to 50": 51, "50 to 100": 30, "100 to 150": 8, "150 to 200": 3, "200 to 250": 3, "250 to 300": 1, "over 300": 4}, "percent_of_heat_by_branch": {"1": 33, "2": 31, "3": 9, "4": 6, "5": 2, "6": 1, "7 to 48": 18}, "modes_that_carry_the_most_heat": [{"branch": 2, "at": "q = (1/9, 0, 0)", "equivalent_wavevectors": 4, "frequency_cm-1": 26, "speed_km_per_s": 3.6, "lifetime_ps": 64, "percent_of_heat": 6.5}, {"branch": 1, "at": "q = (1/9, 0, 0)", "equivalent_wavevectors": 4, "frequency_cm-1": 22, "speed_km_per_s": 3.1, "lifetime_ps": 86, "percent_of_heat": 6.4}, {"branch": 1, "at": "q = (1/9, 0, 1/5)", "equivalent_wavevectors": 8, "frequency_cm-1": 29, "speed_km_per_s": 2.8, "lifetime_ps": 44, "percent_of_heat": 4.8}, {"branch": 2, "at": "q = (1/9, 0, 1/5)", "equivalent_wavevectors": 8, "frequency_cm-1": 34, "speed_km_per_s": 3.2, "lifetime_ps": 31, "percent_of_heat": 4.5}, {"branch": 2, "at": "q = (1/9, 1/9, 1/5)", "equivalent_wavevectors": 8, "frequency_cm-1": 40, "speed_km_per_s": 3.0, "lifetime_ps": 32, "percent_of_heat": 3.5}, {"branch": 1, "at": "q = (0, 0, 1/5)", "equivalent_wavevectors": 2, "frequency_cm-1": 23, "speed_km_per_s": 3.1, "lifetime_ps": 80, "percent_of_heat": 3.4}, {"branch": 1, "at": "q = (1/9, 1/9, 1/5)", "equivalent_wavevectors": 8, "frequency_cm-1": 28, "speed_km_per_s": 2.6, "lifetime_ps": 31, "percent_of_heat": 2.5}, {"branch": 2, "at": "q = (0, 0, 1/5)", "equivalent_wavevectors": 2, "frequency_cm-1": 24, "speed_km_per_s": 2.9, "lifetime_ps": 61, "percent_of_heat": 2.2}], "heat_capacity_weighted_anharmonic_linewidth_percent_of_frequency": 3.9, "cubic_forces_at_classical_thermal_displacements_percent_of_harmonic": 22, "four_phonon_percent_of_heat_carrying_phonons_scattering": 22, "tunnelling_percent_of_conductivity": 13}, "ground_state": {"method": "r²SCAN", "program": "dft", "energy_above_hull_meV_per_atom": 61, "magnetic_order": "none"}, "notes_on_the_results": {"notes": ["The conductivity would be 26% higher without four-phonon scattering, and 1% lower in the relaxation-time approximation.", "Our own correction for the longest sound waves, which phono3py's mesh samples poorly, gives 14% of the conductivity.", "Tunnelling isn't calculated again for the mean values without four-phonon scattering, with one isotope of each element and in grains, but is held at 0.53 W/(m K).", "By the fitted force constants, the lowest optical mode at Γ is 54 cm⁻¹, moving the atoms mostly perpendicular to c, with 64% of its kinetic energy on Ga and 36% on O; and the lowest mode of the waves that double the cell, at Z, is 53 cm⁻¹, moving the atoms mostly perpendicular to c, with 86% of its kinetic energy on Ga and 14% on O.", "A separate calculation of its harmonic spectrum, by frozen waves, found no imaginary mode at its own wavevectors."]}, "run_times": {"this_property": ["Drawing of randomly displaced supercells: 2 s on 4 vCPUs (Intel Xeon).", "r²SCAN single point, 36 runs: from 13 s (48 atoms, 4 k-points) to 31 s (80 atoms, 2 k-points) on 4 vCPUs (AMD EPYC), summing to 12 min.", "r²SCAN single point, 54 runs: from 7 s (64 atoms, 4 k-points) to 18 s (80 atoms, 2×2×2 k-mesh) on 16 vCPUs (AMD EPYC), summing to 10 min.", "r²SCAN DFPT permittivity and Born charges with their ground state (16 atoms, 36 k-points, further k-points of its own for the field's response): 14 s on 16 vCPUs (AMD EPYC).", "phono3py and FourPhonon, phonon Boltzmann transport with three-phonon scattering and randomly sampled four-phonon processes, after a fit of force constants to given forces (16 atoms, 405 three-phonon q-points): 2.2 min on 16 vCPUs (AMD EPYC).", "Together these used 4.2 vCPU-hours."]}}